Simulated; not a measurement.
{"formula": "Fr2NiMnF6", "space_group": "R3m", "property": "orbital make-up of the electronic states", "method": {"name": "r²SCAN+U (U = 2.4 eV on Ni and 1.7 eV on Mn), with Löwdin's projections of the states", "program": "our DFT code", "known_error": "In our tests on eleven compounds of Cr to Ni, VASP's U, which acts on other orbitals than our DFT code's, gave the d states 1 to 9 points more of the valence edge, in one made the lowest empty state another band's, and moved the d states' centre up by up to 0.4 eV and the anion's p down by up to 0.6 in the five where those were compared, while another choice of orbitals often changes a share by 10 to 60% of itself."}, "notes": ["Our DFT code projects the states on free atoms' orbitals, made orthogonal by Löwdin's method, and our own script averages over energy, so counts and shares are approximate.", "A shell's centre is the mean energy of the middle 80% of its filled states, over all its element's atoms, and its marks are the means around their 10% and 90% points. Its count includes its share of the bonds, so a formally empty shell has one too.", "What a shell has below the lowest energy that is counted, as in the 2s bands of N, O and F, is left out, so its count can be short.", "Energies are from the valence-band top, and states are counted down to −12 eV. A shell may have gaps between its marks, so its centre is a mean and needn't be a level. Weight in a distant band can pull a mark far out, and the centre too.", "The U lowers the filled states of the shell that it acts on and raises the empty ones, so these figures depend on its size.", "The shares of the highest filled and the lowest empty state are means over any states that are degenerate with them. Those within 0.3 eV can differ, since a flatter band nearby can outweigh that state.", "The rest of the states lies in shells that aren't named, such as most elements' outer s, or in no orbital, as between the atoms. Most metals' empty p shells aren't projected on, so their neighbours' counts and shares take in part of that weight.", "The values leave out spin–orbit coupling.", "The remaining notes are on the crystal's structure and ground state.", "Nearly all the compounds of Fr from which the hull is built are copies of like elements' compounds, so a missing competing phase is likelier than usual.", "In our tests on five chlorides and bromides, the gap in r²SCAN with a U was up to 1.5 eV too narrow. We have tested no fluoride, whose gap may be several eV too narrow.", "r²SCAN+U can choose the wrong magnetic order, or give one to a crystal that really has none."], "structure": {"cell": {"a": 6.302, "c": 30.125}, "sites": [["Fr", "3a", 0, 0, 0], ["Fr", "3a", 0, 0, 0.1535], ["Fr", "3a", 0, 0, 0.4139], ["Fr", "3a", 0, 0, 0.57], ["Ni", "3a", 0, 0, 0.6927], ["Ni", "3a", 0, 0, 0.7836], ["Mn", "3a", 0, 0, 0.2862], ["Mn", "3a", 0, 0, 0.878], ["F", "9b", 0.1378, 0.8622, 0.739], ["F", "9b", 0.1699, 0.8301, 0.9121], ["F", "9b", 0.1713, 0.8287, 0.3246], ["F", "9b", 0.1929, 0.8071, 0.4933]], "relaxed_in": "r²SCAN+U (U = 2.4 eV on Ni and 1.7 eV on Mn)", "starting_structure": "a guess, made by putting other elements into another crystal's structure, with its cell estimated from like compounds, by learned potentials and a fit to DFT's volumes"}, "values": {"filled_shells": {"Ni 3d": {"electrons_per_atom": 8.2, "centre_eV": -2.63, "lower_mark_eV": -5.5, "upper_mark_eV": -1.1}, "Mn 3d": {"electrons_per_atom": 5.1, "centre_eV": -1.63, "lower_mark_eV": -4.5, "upper_mark_eV": -0.1}, "F 2p": {"electrons_per_atom": 5.8, "centre_eV": -3.4, "lower_mark_eV": -5.4, "upper_mark_eV": -1.8}}, "shares_within_0.3_eV_of_the_valence_band_top_percent": {"Mn 3d": 67, "F 2p": 30, "the rest": 2}, "shares_within_0.3_eV_of_the_conduction_band_bottom_percent": {"Ni 3d": 88, "F 2p": 8, "the rest": 3}, "shares_of_the_highest_filled_state_percent": {"Mn 3d": 67, "F 2p": 31, "the rest": 2}, "shares_of_the_lowest_empty_state_percent": {"Ni 3d": 87, "F 2p": 7, "the rest": 6}, "other_spins_edge_below_the_valence_band_top_eV": 0.35, "other_spins_edge_above_the_conduction_band_bottom_eV": 0.61, "top_and_bottom_have_opposite_spins": true}, "ground_state": {"method": "r²SCAN+U", "program": "our DFT code", "energy_above_hull_meV_per_atom": 0, "magnetic_order": "ferrimagnetic"}, "run_times": {"this_property": ["Our DFT code, r²SCAN+U single point with density of states (20 atoms, 5×5×5 k-mesh, 11×11×11 k-mesh for the density of states, spin-polarised): 4.0 min on 16 vCPUs (Intel Xeon)."]}}